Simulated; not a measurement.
{"formula": "RbTe2O6", "space_group": "Fd-3m", "property": "band gap", "method": {"name": "HSE06, without phonons or spin–orbit coupling, but for the values that name the coupling", "program": "dft", "known_error": "In our tests HSE06 closed several narrow gaps, of up to 0.3 eV, and an optical one of 0.75 eV. A zero can also be false where the real crystal has a lower symmetry."}, "notes": ["The calculation keeps the crystal's symmetry, so it could miss a gap that needs orbitals or charges to order, or atoms to pair.", "The remaining notes are on the crystal's structure and ground state.", "A real form can lie above another if it is made at high pressure or temperature. DFT can also misrank two forms, as r²SCAN puts rutile above anatase, and hcp Co above bcc."], "caution": "The crystal's structure or ground state is in some doubt; see the notes after the results.", "values": {"band_gap_eV": 0.0, "band_gap_with_spin_orbit_eV": 0.0}, "structure": {"origin_choice": 2, "cell": {"a": 10.402}, "sites": [["Rb", "8a", 0.125, 0.125, 0.125], ["Te", "16d", 0.5, 0.5, 0.5], ["O", "48f", 0.4317, 0.125, 0.125]], "relaxed_in": "r²SCAN", "starting_structure": "a calculated one from the Materials Project"}, "ground_state": {"method": "r²SCAN", "program": "dft", "energy_above_hull_meV_per_atom": 13, "band_gap_eV": 0.0, "band_gap_with_spin_orbit_eV": 0.0, "magnetic_order": "none"}, "notes_on_the_results": {"notes": ["The valence and conduction bands overlap, by at least 0.39 eV.", "When HSE06 is made self-consistent with spin–orbit coupling, any gap is still under 0.05 eV.", "The remaining notes are on the crystal's structure and ground state.", "The crystal lies 13 meV per atom above another structure of this formula, one built by analogy with a form of KTe₂O₆, in space group C2/m.", "The ground state's bands, in r²SCAN, touch or overlap only slightly, and that functional can close a real gap."]}, "run_times": {"this_property": ["HSE06 single point with band energies (18 atoms, 4×4×4 k-mesh, bands at 1 k-point): 42 s on 16 vCPUs (AMD EPYC).", "HSE06+SOC single point (18 atoms, 4×4×4 k-mesh): 7.2 min on 16 vCPUs (AMD EPYC).", "Together these used 2.1 vCPU-hours."]}}